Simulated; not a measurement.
{"formula": "V3AuN", "space_group": "Pm-3m", "property": "plasma frequency and Fermi velocity", "method": {"name": "r²SCAN", "program": "The DFT code and BoltzTraP2 26.3.1", "known_error": "In our tests on 28 metals, its plasma frequencies missed the measured ones by 13% in the median and were mostly too high, most of all in the magnets Fe and FeSn, at 1.7 and 2.6 times the measured."}, "notes": ["BoltzTraP2 interpolated the bands from 189 irreducible k-points. The sums over the Fermi surface are at 300 K, without spin–orbit coupling, averaged over magnetic domains. The plasma frequency is Drude's, unscreened. All electrons are taken to have one mean free path λ, which isn't calculated. Correlations that make electrons heavier are left out.", "These are the figures of the magnetic order that is given, and can change much with that order.", "The remaining notes are on the crystal's structure and ground state.", "r²SCAN can give a metal moments that are too large, or that the real one lacks, and can choose the wrong order."], "caution": "The crystal's structure or ground state is in some doubt; see the notes after the results.", "structure": {"cell": {"a": 3.994}, "sites": [["V", "3c", 0, 0.5, 0.5], ["Au", "1a", 0, 0, 0], ["N", "1b", 0.5, 0.5, 0.5]], "relaxed_in": "r²SCAN", "starting_structure": "a calculated one from the Alexandria database"}, "values": {"plasma_frequency_eV": 2.97, "rms_fermi_velocity_1e5_m_per_s": 2.42, "resistivity_times_mean_free_path_1e-16_ohm_m2": 14.2}, "ground_state": {"method": "r²SCAN", "program": "dft", "energy_above_hull_meV_per_atom": 0, "magnetic_order": "antiferromagnetic"}, "notes_on_the_results": {"notes": ["On their own k-mesh, these sums have 0.74 states per eV and atom at the Fermi level.", "The remaining notes are on the crystal's structure and ground state.", "In its magnetic order, a distortion strains the crystal by up to 1.4%, which is averaged out in the structure that is given."]}, "run_times": {"this_property": ["r²SCAN single point with band energies, 3 runs (10 atoms, 9×9×9 k-mesh, spin-polarised): from 11 s (bands at 77 k-points) to 24 s (bands at 320 k-points) on 16 vCPUs (AMD EPYC), summing to 52 s.", "BoltzTraP2, band interpolation and Boltzmann transport, 2 runs (10 atoms, 12 bands): 6 s (77 irreducible k-points) and 6 s (189 irreducible k-points) on 4 vCPUs (AMD EPYC).", "Together these used 15 vCPU-minutes."]}}